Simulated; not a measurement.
{"formula": "LiMg2Tl", "space_group": "Fm-3m", "property": "surface energy and work function", "of": {"face": "(1 1 1)", "terminations": ["Li, with Mg at 1.00 Å beneath it as cut", "Mg, with Tl at 1.00 Å beneath it as cut"]}, "method": {"name": "r²SCAN on a slab", "program": "dft", "known_error": "In our r²SCAN tests, work functions were 0.2 eV too low on average and up to 0.7 (37 faces of 16 crystals), and five elements' mean surface energies within 21% of measurement; compounds' are untested."}, "notes": ["The surface stress is rough: in our test on one face of a metal, it went from 0.8 to 1.9 N/m with the mesh and the thickness.", "The cut breaks 19.4 Li–Mg (2.99 Å), 14.5 Li–Tl (3.45 Å), 14.5 Mg–Mg (3.45 Å) and 9.7 Mg–Tl (2.99 Å) bonds per nm², for the two new faces together.", "The slab's two sides differ, so its energy and stress are their means, and any pair of numbers is in the order of the terminations.", "The slab is bare and stoichiometric. A learned potential (PET-OMat) chose its cut and starting positions, from which r²SCAN relaxed it, with its middle held. A reconstruction may have been missed, and no other thickness was tried.", "The values leave out spin–orbit coupling.", "The remaining notes are on the crystal's structure and ground state.", "A real form can lie above another if it is made at high pressure or temperature. DFT can also misrank two forms, as r²SCAN puts rutile above anatase, and hcp Co above bcc."], "values": {"mean_surface_energy_J_per_m2": 0.6, "work_function_eV": [2.63, 3.37], "mean_tensile_surface_stress_averaged_over_directions_N_per_m": 0.7, "outer_atoms_move_out_from_slab_middle_A": [{"Li": -0.08}, {"Mg": -0.15}]}, "structure": {"cell": {"a": 6.909}, "sites": [["Li", "4a", 0, 0, 0], ["Mg", "8c", 0.25, 0.25, 0.25], ["Tl", "4b", 0.5, 0.5, 0.5]], "relaxed_in": "r²SCAN", "starting_structure": "a measured one from the Crystallography Open Database", "slab": {"atoms": 16, "thickness_A": 16.0, "surface_cell": {"a": 4.89, "b": 4.89, "gamma": 120.0}}}, "ground_state": {"method": "r²SCAN", "program": "dft", "energy_above_hull_meV_per_atom": 13, "magnetic_order": "none"}, "notes_on_the_results": {"notes": ["Another cut of this face gives 0.58 J/m².", "The remaining notes are on the crystal's structure and ground state.", "Another structure of this formula, one from Alexandria in space group Cmcm, lies 7 meV per atom below the crystal."]}, "run_times": {"this_property": ["The learned potential PET-OMat, first guess at the structure, which DFT may not use (4 atoms): 11 s on 4 vCPUs (Intel Xeon).", "The learned potential PET-OMat, screening and relaxations of candidate slabs, 3 runs (at most 112 atoms): from 44 s (1 face) to 71 s (8 faces) on 16 vCPUs, summing to 2.7 min.", "r²SCAN relaxation in a fixed cell (24 atoms, 48 k-points, cell with vacuum, 5 steps): 4 s on one H100 GPU.", "r²SCAN relaxation in a fixed cell (40 atoms, 32 k-points, cell with vacuum, 5 steps): 36 s on 16 vCPUs (AMD EPYC).", "r²SCAN single point, 4 runs: from 20 s (4 atoms, 2,592 k-points) to 3.5 min (40 atoms, 72 k-points, cell with vacuum) on 4 vCPUs, summing to 5.2 min.", "r²SCAN single point (8 atoms, 1,428 k-points): 17 s on 16 vCPUs (AMD EPYC).", "r²SCAN relaxation in a fixed cell, 3 runs (cell with vacuum, 4 steps): from 11 s (16 atoms, 64 k-points) to 60 s (32 atoms, 40 k-points) on 16 vCPUs (Intel Xeon), summing to 87 s.", "r²SCAN single point, 3 runs (cell with vacuum): from 11 s (16 atoms, 144 k-points) to 51 s (32 atoms, 84 k-points) on 16 vCPUs (Intel Xeon), summing to 81 s.", "r²SCAN single point, 2 runs (4 atoms): 28 s (2,448 k-points) and 30 s (2,736 k-points) on 4 vCPUs (Intel Xeon).", "Together these used 2.1 vCPU-hours and 4 s of an H100.", "These runs were for 5 cuts of its faces together."]}}